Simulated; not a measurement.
{"formula": "NiPd5As", "space_group": "P4/mmm", "property": "magnetic ground state among collinear orders", "method": {"name": "r²SCAN", "program": "dft", "known_error": "On metals of V to Ni other than oxides and halides in our tests, it told rightly whether a magnet has a net moment or is an antiferromagnet in 82 of 96, made strong magnets' net moments 14% too large on average, and gave moments to 13 of 22 that have no magnetic order. Its competing phases and elements may have used any of our builds. Put on one zero, their energies agreed within 0.13 meV per atom in nine of ten, but about one magnetic run in fifty ended in another state."}, "notes": ["The moments are spins alone, and a site's is that within a sphere whose radius is about 0.4 of its atom's shortest bond.", "A label such as Pd2 counts that element's sites, in the structure's order.", "Plain r²SCAN's moments in the antiferromagnetic metals that we tested were about right where the measured ones are large, but 1 to 2 μB too high where those are about 2 μB or less. Plain r²SCAN also gives moments, small or large, to many metals that have no magnetic order."], "caution": "Some of these results are doubtful; see the notes after them.", "values": {"magnetic_order": "antiferromagnetic", "kind_of_order_is_decided_in_this_method": true, "net_moment_μB_per_formula_unit": 0.0, "site_moments_μB": {"Ni": [1.37, -1.37], "Pd2": [0.08, -0.08, 0.0]}, "list_of_orders_from_another_structure_or_filling": [{"order": "the ground state's order (spins opposed in half of the Ni–Ni pairs at 3.93 Å and all at 6.86 Å)", "energy_meV_per_magnetic_atom": -149}, {"order": "spins opposed in half of the Ni–Ni pairs at 3.93 Å and none at 6.86 Å", "energy_meV_per_magnetic_atom": -141}, {"order": "spins opposed in all of the Ni–Ni pairs at 3.93 Å and none at 6.86 Å", "energy_meV_per_magnetic_atom": -58}, {"order": "spins opposed in all of the Ni–Ni pairs at 3.93 Å and all at 6.86 Å", "energy_meV_per_magnetic_atom": -50}, {"order": "parallel spins (1.1 μB on Ni)", "energy_meV_per_magnetic_atom": 0}]}, "structure": {"cell": {"a": 3.953, "c": 6.823}, "sites": [["Ni", "1a", 0, 0, 0], ["Pd", "1c", 0.5, 0.5, 0], ["Pd", "4i", 0, 0.5, 0.2777], ["As", "1d", 0.5, 0.5, 0.5]], "relaxed_in": "r²SCAN", "starting_structure": "a calculated one from the Alexandria database"}, "ground_state": {"method": "r²SCAN", "program": "dft", "energy_above_hull_meV_per_atom": 41}, "notes_on_the_results": {"notes": ["By their coarse meshes of k-points, the list's energies can be several meV off.", "Spins are opposed in half of the Ni–Ni pairs at 3.95 Å and in all at 5.59 Å. The spins form alternating (101) layers, 3.4 Å apart.", "This is the lowest state found from seven collinear starts. The list's distances and energies, per Ni, are from rougher runs with fewer k-points, on the structure to which parallel spins first relaxed. With the two compared states relaxed and with the full k-points, this state lies 14.0 meV per Ni below parallel spins. The list leaves out further states, from −36 up.", "Parallel spins gain 140 meV per Ni by a distortion that changes the crystal's symmetry, to which an opposed order led, and the comparison allows for that.", "In its magnetic order, a distortion strains the crystal by up to 0.5% and shifts atoms by up to 0.02 Å, which is averaged out in the structure that is given.", "The list is from before parallel spins gained 140 meV per Ni, so its differences hold much of that gain, and aren't couplings of the spins."]}}